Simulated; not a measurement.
{"formula": "Bi3O4Cl", "space_group": "C2/c", "property": "large polarons", "method": {"name": "r²SCAN, by Fröhlich's model and Feynman's solution of it, from the band masses, the Born charges and the vibrations at Γ", "program": "dft", "known_error": "In our tests on six simple semiconductors and halides, the electrons' coupling lay within 20% of the value that follows from measurements in five (listed by Devreese, arXiv:cond-mat/0004497) and was half of it in CuCl (whose measured phonon we took from memory), and holes, edges of d or f bands and compounds of Pb, Bi or Po weren't tested."}, "notes": ["Spin–orbit coupling is left out. Where an edge is made of the levels of Bi, other than s levels, it can change that carrier's mass severalfold, and the other values change with the mass.", "Masses are in electron masses, at the polar phonons' energy from each band edge, and α is the Fröhlich coupling. The model leaves out short-range forces, which can trap a carrier whatever its α.", "Here k is in the reciprocal vectors of the cell that is given.", "The remaining notes are on the crystal's structure and ground state.", "With spin–orbit coupling a gap in r²SCAN is usually too narrow, so it needn't be nearer the real one than the gap without."], "caution": "Some of these results are doubtful; see the notes after them.", "structure": {"cell": {"a": 19.452, "b": 5.692, "c": 5.73, "beta": 105.69}, "sites": [["Bi", "4e", 0, 0.704, 0.25], ["Bi", "8f", 0.1455, 0.2051, 0.4365], ["O", "8f", 0.0648, 0.4312, 0.4829], ["O", "8f", 0.0927, 0.039, 0.1082], ["Cl", "4c", 0.25, 0.25, 0]], "relaxed_in": "r²SCAN", "starting_structure": "a measured one from the Crystallography Open Database"}, "values": {"electron_frohlich_coupling": 1.99, "electron_polaron_binding_meV": 75, "electron_polaron_mass_m_e": 0.54, "hole_frohlich_coupling": 8.45, "hole_polaron_binding_meV": null, "hole_polaron_mass_m_e": null, "mean_longitudinal_polar_phonon_meV": 37}, "ground_state": {"method": "r²SCAN", "program": "dft", "energy_above_hull_meV_per_atom": 2, "magnetic_order": "none"}, "notes_on_the_results": {"notes": ["ε∞ is 4.97 and ε₀ is 24.1, and 1/ε∞ − 1/ε₀, as a mean over directions, is 0.159. The longitudinal polar modes that screen most lie between 14 and 77 meV. One mean stands for them only roughly.", "Electrons, at the zone-boundary point k = (1, 0, 0): the conductivity mass is 0.36, and α uses ⟨√m⟩² = 0.37. Summed over the polar modes, α is 1.99, and with a mean phonon of 37 meV the length √(ħ/2mω) is 16.7 Å. The polaron is bound by 75.5 meV, and its mass is 0.54.", "Holes, at the zone-boundary point k = (0.5, 0.5, 0): the conductivity mass is 4.0, and α uses ⟨√m⟩² = 6.4. Summed over the polar modes, α is 8.45, and with a mean phonon of 36 meV the length √(ħ/2mω) is 4.1 Å. The polaron is bound by 376 meV, and its mass is 700. With the band's anisotropy, the coupling is taken to add to the polaron's mass as α = 10.91 would in a round band. By direction and band, the masses run from about 2.6 to 240 or more, so one mass stands for them only roughly. The polaron's binding and mass count as no value, since so strongly coupled a carrier may well trap itself and hop, which a large polaron's model doesn't describe. Another valley at the zone-boundary point k = (1, 0, 0), 0.07 eV further from the gap, is left out.", "The remaining notes are on the crystal's structure and ground state.", "Without spin–orbit coupling, a wide gap in r²SCAN of an oxide of Bi is typically within about 10% of the measured edge of absorption."]}, "run_times": {"this_property": ["r²SCAN DFPT Γ-point phonons, permittivity and Born charges with their ground state (16 atoms, 36 k-points, further k-points of its own for the field's response): 2.0 min on 4 vCPUs (Intel Xeon 6975P-C).", "r²SCAN DFPT Γ-point phonons with their ground state (16 atoms, 128 k-points): 1.7 min on 16 vCPUs (Intel Xeon).", "r²SCAN single point with band energies, 2 runs (16 atoms, 36 k-points): 10 s (bands at 189 k-points) and 14 s (bands at 105 k-points) on 16 vCPUs (AMD EPYC).", "r²SCAN single point with band energies, 3 runs (16 atoms, 36 k-points): from 10 s (bands at 1 k-point) to 11 s (bands at 5 k-points) on 4 vCPUs (AMD EPYC), summing to 31 s.", "Together these used 44 vCPU-minutes."]}}